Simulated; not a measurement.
{"formula": "RbHg2InBr8", "space_group": "P-1", "property": "orbital make-up of the electronic states", "method": {"name": "r²SCAN+rVV10, with Löwdin's projections of the states", "program": "our DFT code", "known_error": "In our tests on 61 crystals, our DFT code and VASP agreed within 0.05 eV on a centre and 1 point on a share nine times in ten, but another choice of orbitals often changes a share by 10 to 60% of itself, and typically moves a centre by 0.1 eV, or by 0.3 for an early metal's d and 0.7 for a metal's p."}, "notes": ["Our DFT code projects the states on free atoms' orbitals, made orthogonal by Löwdin's method, and our own script averages over energy, so counts and shares are approximate.", "A shell's centre is the mean energy of the middle 80% of its filled states, over all its element's atoms, and its marks are the means around their 10% and 90% points. Its count includes its share of the bonds, so a formally empty shell has one too.", "Energies are from the valence-band top, and states are counted down to −17 eV. A shell may have gaps between its marks, so its centre is a mean and needn't be a level. Weight in a distant band can pull a mark far out, and the centre too.", "The shares of the highest filled and the lowest empty state are means over any states that are degenerate with them. Those within 0.3 eV can differ, since a flatter band nearby can outweigh that state.", "These states are calculated without spin–orbit coupling, which would split Br 4p, Hg 5d, In 5p and Rb 4p.", "The remaining notes are on the crystal's structure and ground state.", "The gap of a halide in r²SCAN+rVV10 is typically 25 to 35% too narrow, by our tests."], "caution": "Some of these results are doubtful; see the notes after them.", "structure": {"cell": {"a": 6.682, "b": 7.017, "c": 9.554, "alpha": 115, "beta": 93.51, "gamma": 98.33}, "sites": [["Rb", "1a", 0, 0, 0], ["Hg", "2i", 0.4957, 0.2468, 0.7862], ["In", "1b", 0, 0, 0.5], ["Br", "2i", 0.08, 0.7014, 0.2207], ["Br", "2i", 0.1769, 0.8217, 0.6516], ["Br", "2i", 0.3616, 0.2586, 0.5317], ["Br", "2i", 0.5036, 0.2769, 0.062]], "relaxed_in": "r²SCAN+rVV10", "starting_structure": "a calculated one from the Alexandria database"}, "values": {"filled_shells": {"Rb 4p": {"electrons_per_atom": 6.0, "centre_eV": -9.36, "lower_mark_eV": -9.4, "upper_mark_eV": -9.3}, "Hg 5d": {"electrons_per_atom": 10.0, "centre_eV": -5.75, "lower_mark_eV": -6.2, "upper_mark_eV": -4.6}, "In 5s": {"electrons_per_atom": 0.9, "centre_eV": -5.83, "lower_mark_eV": -14.1, "upper_mark_eV": -4.5}, "In 5p": {"electrons_per_atom": 1.5, "centre_eV": null, "lower_mark_eV": null, "upper_mark_eV": -2.0}, "Br 4p": {"electrons_per_atom": 5.5, "centre_eV": -1.54, "lower_mark_eV": -3.8, "upper_mark_eV": -0.4}}, "shares_within_0.3_eV_of_the_valence_band_top_percent": {"Br 4p": 93, "Hg 5d": 6, "the rest": 1}, "shares_within_0.3_eV_of_the_conduction_band_bottom_percent": {"Br 4p": 36, "In 5s": 5, "Hg 5d": 2, "the rest": 57}, "shares_of_the_highest_filled_state_percent": {"Br 4p": 94, "Hg 5d": 5, "the rest": 1}, "shares_of_the_lowest_empty_state_percent": {"Br 4p": 33, "In 5s": 7, "Hg 5d": 2, "the rest": 58}}, "ground_state": {"method": "r²SCAN+rVV10", "program": "our DFT code", "energy_above_hull_meV_per_atom": 39, "magnetic_order": "none"}, "notes_on_the_results": {"notes": ["Part of In 5p lies far down, among the s bands, which pull its lower mark down to −14.2 eV, and can pull its centre too, which comes out at −6.59 eV, so neither is given as a value.", "The highest energy at which Rb 4p holds most of the states is −9.30 eV, and the next band begins 2.95 eV above that.", "The rest of the states lies in shells that aren't named, such as most elements' outer s, or in no orbital, as between the atoms. At the conduction-band bottom it is so large that the named shells are a poor description. Most metals' empty p shells aren't projected on, so their neighbours' counts and shares take in part of that weight.", "The remaining notes are on the crystal's structure and ground state.", "The crystal's relaxation moved far from the starting structure."]}, "run_times": {"this_property": ["Our DFT code, r²SCAN+rVV10 single point with density of states (12 atoms, 48 k-points, 567-point k-mesh for the density of states): 64 s on 16 vCPUs (Intel Xeon)."]}}